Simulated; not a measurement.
{"material": "Er₃Si₅ on InP(110)", "family": "semiconductors under one contact", "design": {"semiconductor": "InP", "face": "(110)", "contact": "Er3Si5"}, "name": "Er₃Si₅ on InP(110)", "semiconductor": "InP", "semiconductor_face": "(110)", "contact": "Er3Si5", "contact_structure": "AlB₂ type with ordered vacancies", "contact_space_group": "P-62m", "spin": "none, so any magnetic order is left out", "terminating_element": null, "segregated_element": null, "method": "Periodic cells of alternating semiconductor and contact, each with two interfaces and its own orientation of the contact, which takes the strain. The learned potential PET-MAD chose each cell's endings and arrangement. Our DFT code then relaxed all but the semiconductor's middle in r²SCAN (PAW, 480 eV). A barrier joins r²SCAN's Fermi level to the bulk's HSE06 band edges through the electrostatic potential in that middle, with spin–orbit coupling in the valence edge. It and the interface energy are means of the cell's two interfaces. The interface energy is against the bulk semiconductor and the strained contact, whose strain energy is the learned potential's, at the chemical potentials given, which are in the middle of any range that is left free, and against the pure element for any added atoms. That with no reservoir has each cell at the potentials that favour it least, of those that the two crystals allow. A relaxation has settled once its forces are under 0.12 eV/Å and the next step promises under 0.03 eV, or once they are under 0.35 eV/Å and two steps have gained under 0.03 eV.", "check_against_measurements": {"summary": "The calculated electron barriers were compared with 84 published values, for cleanly laid metals and a few silicides on 16 semiconductors, and their difference between two semiconductors under one contact was 0.42 eV off (root mean square), or 0.38 eV without two partly finished cases. Diamond, SiC, GaN and ZnO were then set aside, as their barriers had been 0.6 to 1.2 eV off in separate checks of changing the contact, and on the other eleven it was 0.30 eV off, against 0.58 eV for predicting none, with barriers that were 0.16 eV too low on average, and nearly 0.4 eV on ZnS, ZnTe and CdTe. The difference between two contacts on one III–V crystal was worse than predicting none, and so was that between two nitrides or other such compounds on Si or Ge. On Ge, counting a later comparison, six of the seven contacts that were calculated under 0.35 eV measure 0.49 to 0.60. The ordered alloys, InAs, GaSb, AlSb, AlP, BP, BAs, BeTe, CdSe, the polar faces of CdS, compound contacts on any of these but Si and Ge, hole barriers, interface energies and the effect of changing the face are unchecked.", "properties": {"electron barrier": {"bar": "missed, with an error in a change of 0.42 eV, against a bar of 0.40 and 1.50 for predicting no change, once two partly finished cases are counted", "least_change_taken_as_resolved": "0.45 eV"}}, "failed": {"a barrier's change between two contacts on one III–V crystal": "an error in a change of 0.22 eV, against a bar of 0.40 and 0.17 for predicting no change", "a barrier's change between two nitrides or other such compounds on Si or Ge": "an error in a change of 0.36 eV, against a bar of 0.40 and 0.26 for predicting no change"}}, "known_limit": "Where our DFT code holds a lanthanide's 4f shell in the core, it uses pslibrary's PAW files with an added f projector. That projector was set by agreement with VASP, so a repeat in VASP isn't wholly independent.", "notes": ["with one cell, the barrier is that of the arrangement found, and another search could give a different one", "the 4f electrons of Er are held in the core, as for a trivalent atom", "every interface is clean and at 0 K; the search lets the outer 3 to 4 Å of each crystal mix, which for a reactive metal can take up most or all of the contact, as that may be only 11 Å thick", "the search is short and can miss the lowest arrangement, and the barriers have no image lowering or band bending", "the k-mesh is shifted to leave out the zone's centre, so states at a band's very edge aren't sampled; a negative barrier means that the Fermi level lies in the band, and its size is rough", "VASP supplied the band edges' small steps from the k-mesh to the true extrema, and the spin–orbit shift", "the learned potential was given Y in place of Er"], "caution": "Some of these results are doubtful; see the notes after them.", "electron_barrier_eV": 0.42, "hole_barrier_eV": 0.92, "hse06_band_gap_eV": 1.34, "interface_energy_J_per_m2": 0.07, "interface_energy_with_no_reservoir_J_per_m2": 0.65, "values_are": "means over the cells", "cells_without_a_result": 0, "barrier_standard_error_eV": 0.14, "barrier_standard_error_is": "from the 0.14 eV by which such a contact's cells usually scatter", "chemical_potentials_against_the_elements_eV": {"In": -0.38, "P": -0.38, "Er": -0.93, "Si": -0.56}, "cells": [{"contact_face": "(11-20)", "contact_strains_percent": [4.5, 1.4], "area_angstrom2": 98.6, "formula": "Er30In50P54Si40", "electron_barrier_eV": 0.42, "hole_barrier_eV": 0.92, "interface_energy_J_per_m2": 0.07, "k_mesh": [4, 2, 1], "largest_force_eV_per_angstrom": 0.083, "relaxation_settled": true, "thickest_mixed_layer_angstrom": 1.0, "contact_atoms": 70, "contact_atoms_over_3.6_angstrom_from_the_semiconductors": 43, "structure_from_the_learned_potential": {"lattice_angstrom": [[8.349, 0.0, 0.0], [0.0, 11.807, 0.0], [-1.937, -4.13, 41.725]], "species": ["Si", "Si", "Si", "Si", "Si", "Si", "Si", "Si", "Si", "Er", "Er", "Er", "Er", "Er", "Er", "P", "P", "In", "P", "P", "In", "P", "P", "In", "In", "In", "In", "P", "P", "P", "P", "In", "In", "P", "P", "P", "P", "In", "In", "In", "In", "In", "In", "In", "In", "P", "P", "P", "P", "In", "In", "In", "In", "P", "P", "P", "P", "In", "In", "In", "In", "P", "P", "P", "P", "In", "In", "In", "In", "P", "P", "P", "P", "In", "In", "In", "In", "P", "P", "P", "P", "In", "In", "In", "In", "P", "P", "P", "P", "In", "P", "In", "In", "P", "P", "In", "P", "P", "P", "P", "In", "In", "In", "In", "P", "In", "In", "In", "P", "P", "In", "P", "In", "P", "P", "P", "P", "Er", "Er", "Er", "Er", "Er", "Er", "In", "Si", "P", "Si", "Si", "Si", "Si", "Si", "Si", "Si", "Si", "Er", "Er", "Er", "Er", "Er", "Er", "Si", "Si", "Si", "Si", "Si", "Si", "Si", "Si", "Si", "Si", "Er", "Er", "Er", "Er", "Er", "Er", "Si", "Si", "Si", "Si", "Si", "Si", "Si", "Si", "Si", "Si", "Er", "Er", "Er", "Er", "Er", "Er", "Si", "Si"], "cartesian_positions_angstrom": [[8.361, 8.195, -16.119], [8.36, 4.374, -16.036], [4.189, 8.041, -15.961], [4.188, 4.556, -15.876], [4.19, 10.34, -15.252], [8.364, 10.398, -15.25], [4.185, 2.306, -14.976], [8.36, 2.273, -14.924], [8.368, 6.25, -14.578], [2.118, 0.363, -14.124], [6.254, 0.363, -14.125], [2.056, 8.475, -13.923], [6.316, 8.473, -13.921], [6.291, 4.088, -13.768], [2.084, 4.092, -13.768], [4.186, 10.222, -13.025], [8.36, 10.242, -13.036], [4.189, 5.593, -11.702], [2.102, 1.852, -11.655], [6.275, 1.851, -11.656], [8.362, 5.645, -11.583], [2.112, 7.161, -11.525], [6.263, 7.163, -11.522], [4.188, 0.376, -11.239], [8.362, 0.385, -11.226], [2.106, 8.804, -9.542], [6.263, 8.806, -9.54], [8.361, 10.356, -9.444], [4.186, 10.368, -9.437], [4.185, 4.472, -9.362], [8.36, 4.428, -9.309], [2.113, 3.032, -9.292], [6.256, 3.033, -9.291], [2.094, 7.44, -7.344], [6.266, 7.44, -7.344], [6.267, 1.438, -7.305], [2.094, 1.438, -7.305], [8.354, 11.775, -7.299], [4.179, 11.779, -7.292], [4.179, 5.952, -7.29], [8.353, 5.958, -7.28], [2.087, 2.952, -5.218], [2.087, 8.855, -5.218], [6.262, 2.952, -5.218], [6.262, 8.855, -5.218], [0.0, 10.331, -5.218], [0.0, 4.428, -5.218], [4.174, 10.331, -5.218], [4.174, 4.428, -5.218], [4.174, 5.904, -3.131], [4.174, 0.0, -3.131], [0.0, 5.904, -3.131], [0.0, 0.0, -3.131], [2.087, 1.476, -3.131], [2.087, 7.38, -3.131], [6.262, 1.476, -3.131], [6.262, 7.38, -3.131], [6.262, 8.855, -1.044], [6.262, 2.952, -1.044], [2.087, 8.855, -1.044], [2.087, 2.952, -1.044], [4.174, 4.428, -1.044], [4.174, 10.331, -1.044], [0.0, 4.428, -1.044], [0.0, 10.331, -1.044], [0.0, 0.0, 1.044], [0.0, 5.904, 1.044], [4.174, 0.0, 1.044], [4.174, 5.904, 1.044], [6.262, 7.38, 1.044], [6.262, 1.476, 1.044], [2.087, 7.38, 1.044], [2.087, 1.476, 1.044], [2.087, 2.952, 3.131], [2.087, 8.855, 3.131], [6.262, 2.952, 3.131], [6.262, 8.855, 3.131], [0.0, 10.331, 3.131], [0.0, 4.428, 3.131], [4.174, 10.331, 3.131], [4.174, 4.428, 3.131], [4.174, 5.904, 5.218], [4.174, 0.0, 5.218], [0.0, 5.904, 5.218], [0.0, 0.0, 5.218], [2.087, 1.476, 5.218], [2.087, 7.38, 5.218], [6.262, 1.476, 5.218], [6.262, 7.38, 5.218], [6.223, 3.011, 7.244], [4.143, 10.302, 7.266], [6.265, 8.898, 7.269], [2.056, 2.956, 7.292], [0.048, 10.301, 7.326], [4.132, 4.469, 7.34], [2.11, 8.776, 7.36], [8.348, 4.479, 7.363], [6.062, 1.295, 9.1], [6.338, 7.474, 9.381], [1.978, 1.449, 9.376], [4.258, 5.98, 9.418], [8.202, 11.768, 9.412], [0.082, 6.009, 9.462], [3.978, 11.6, 9.488], [2.206, 7.522, 9.633], [2.167, 3.236, 11.179], [6.278, 2.619, 11.188], [3.172, 9.49, 11.281], [8.187, 4.358, 11.513], [4.465, 4.413, 11.523], [5.982, 8.793, 11.586], [7.666, 10.775, 11.796], [6.467, 6.106, 12.647], [6.294, 0.463, 12.634], [2.279, 1.979, 13.484], [2.24, 6.227, 13.584], [2.309, 9.934, 13.686], [0.264, 8.134, 14.406], [4.266, 8.078, 14.42], [0.303, 0.047, 14.305], [0.414, 4.276, 14.412], [4.106, 4.273, 14.408], [4.179, 0.061, 14.455], [6.45, 2.258, 14.847], [6.443, 6.063, 15.325], [6.428, 9.986, 15.31], [2.246, 2.133, 15.694], [2.245, 6.411, 15.816], [2.264, 8.876, 16.377], [6.446, 8.078, 16.61], [6.43, 0.208, 16.612], [2.232, -0.055, 16.696], [6.416, 4.171, 16.739], [2.253, 4.222, 16.798], [4.369, 2.172, 17.699], [0.122, 2.176, 17.686], [4.389, 6.13, 17.833], [0.111, 6.118, 17.842], [4.415, 10.13, 17.887], [0.082, 10.121, 17.875], [6.424, 8.126, 18.938], [2.241, 8.131, 18.78], [6.429, 0.519, 19.027], [2.242, 0.552, 19.037], [6.427, 3.864, 19.108], [2.25, 3.688, 19.136], [6.426, 10.171, 20.114], [2.249, 10.155, 20.034], [6.425, 6.059, 20.072], [2.254, 6.04, 19.972], [4.312, 8.121, 21.078], [0.186, 8.12, 21.082], [4.32, 0.183, 21.187], [0.176, 0.184, 21.187], [4.319, 4.241, 21.18], [0.18, 4.242, 21.183], [6.424, 2.204, 21.838], [2.249, 2.202, 21.954], [6.424, 6.481, 22.408], [2.251, 6.367, 22.357], [6.426, 9.77, 22.472], [2.251, 9.852, 22.398], [6.424, 4.17, 23.268], [2.25, 4.138, 23.377], [6.422, 0.27, 23.317], [2.247, 0.274, 23.41], [4.361, 2.19, 24.473], [0.136, 2.19, 24.476], [4.338, 6.08, 24.428], [0.163, 6.08, 24.428], [4.32, 10.185, 24.526], [0.178, 10.185, 24.526], [6.424, 8.18, 25.067], [2.25, 8.146, 25.096]]}, "structure_relaxed_in_r2scan": {"lattice_angstrom": [[8.349, 0.0, 0.0], [0.0, 11.807, 0.0], [-1.936, -4.123, 41.469]], "species": ["Si", "Si", "Si", "Si", "Si", "Si", "Si", "Si", "Si", "Er", "Er", "Er", "Er", "Er", "Er", "P", "P", "In", "P", "P", "In", "P", "P", "In", "In", "In", "In", "P", "P", "P", "P", "In", "In", "P", "P", "P", "P", "In", "In", "In", "In", "In", "In", "In", "In", "P", "P", "P", "P", "In", "In", "In", "In", "P", "P", "P", "P", "In", "In", "In", "In", "P", "P", "P", "P", "In", "In", "In", "In", "P", "P", "P", "P", "In", "In", "In", "In", "P", "P", "P", "P", "In", "In", "In", "In", "P", "P", "P", "P", "In", "P", "In", "In", "P", "P", "In", "P", "P", "P", "P", "In", "In", "In", "In", "P", "In", "In", "In", "P", "P", "In", "P", "In", "P", "P", "P", "P", "Er", "Er", "Er", "Er", "Er", "Er", "In", "Si", "P", "Si", "Si", "Si", "Si", "Si", "Si", "Si", "Si", "Er", "Er", "Er", "Er", "Er", "Er", "Si", "Si", "Si", "Si", "Si", "Si", "Si", "Si", "Si", "Si", "Er", "Er", "Er", "Er", "Er", "Er", "Si", "Si", "Si", "Si", "Si", "Si", "Si", "Si", "Si", "Si", "Er", "Er", "Er", "Er", "Er", "Er", "Si", "Si"], "cartesian_positions_angstrom": [[8.357, 8.252, -16.061], [8.358, 4.388, -15.965], [4.182, 8.087, -15.936], [4.182, 4.555, -15.83], [4.185, 10.364, -15.203], [8.358, 10.447, -15.243], [4.183, 2.318, -14.876], [8.359, 2.248, -14.905], [8.357, 6.333, -14.626], [2.117, 0.362, -14.109], [6.25, 0.361, -14.108], [2.011, 8.528, -13.914], [6.353, 8.528, -13.916], [6.33, 4.103, -13.778], [2.035, 4.101, -13.773], [4.182, 10.225, -12.994], [8.357, 10.286, -13.028], [4.182, 5.599, -11.747], [2.091, 1.858, -11.664], [6.273, 1.859, -11.664], [8.356, 5.606, -11.594], [2.096, 7.154, -11.569], [6.266, 7.155, -11.571], [4.182, 0.397, -11.221], [8.356, 0.41, -11.192], [2.1, 8.795, -9.571], [6.26, 8.795, -9.572], [8.354, 10.35, -9.445], [4.18, 10.36, -9.446], [4.18, 4.468, -9.384], [8.354, 4.421, -9.296], [2.108, 3.024, -9.29], [6.252, 3.024, -9.29], [2.093, 7.439, -7.353], [6.262, 7.439, -7.354], [6.261, 1.434, -7.301], [2.094, 1.434, -7.301], [8.352, 11.769, -7.306], [4.178, 11.766, -7.301], [4.178, 5.944, -7.309], [8.352, 5.959, -7.282], [2.087, 2.952, -5.218], [2.087, 8.855, -5.218], [6.262, 2.952, -5.218], [6.262, 8.855, -5.218], [0.0, 10.331, -5.218], [0.0, 4.428, -5.218], [4.174, 10.331, -5.218], [4.174, 4.428, -5.218], [4.174, 5.904, -3.131], [4.174, 0.0, -3.131], [0.0, 5.904, -3.131], [0.0, 0.0, -3.131], [2.087, 1.476, -3.131], [2.087, 7.38, -3.131], [6.262, 1.476, -3.131], [6.262, 7.38, -3.131], [6.262, 8.855, -1.044], [6.262, 2.952, -1.044], [2.087, 8.855, -1.044], [2.087, 2.952, -1.044], [4.174, 4.428, -1.044], [4.174, 10.331, -1.044], [0.0, 4.428, -1.044], [0.0, 10.331, -1.044], [0.0, 0.0, 1.044], [0.0, 5.904, 1.044], [4.174, 0.0, 1.044], [4.174, 5.904, 1.044], [6.262, 7.38, 1.044], [6.262, 1.476, 1.044], [2.087, 7.38, 1.044], [2.087, 1.476, 1.044], [2.087, 2.952, 3.131], [2.087, 8.855, 3.131], [6.262, 2.952, 3.131], [6.262, 8.855, 3.131], [0.0, 10.331, 3.131], [0.0, 4.428, 3.131], [4.174, 10.331, 3.131], [4.174, 4.428, 3.131], [4.174, 5.904, 5.218], [4.174, 0.0, 5.218], [0.0, 5.904, 5.218], [0.0, 0.0, 5.218], [2.087, 1.476, 5.218], [2.087, 7.38, 5.218], [6.262, 1.476, 5.218], [6.262, 7.38, 5.218], [6.241, 3.01, 7.261], [4.148, 10.312, 7.27], [6.276, 8.901, 7.284], [2.054, 2.957, 7.306], [0.06, 10.31, 7.34], [4.14, 4.463, 7.347], [2.123, 8.769, 7.375], [8.354, 4.492, 7.373], [6.077, 1.291, 9.119], [6.342, 7.468, 9.398], [1.967, 1.503, 9.422], [4.266, 5.977, 9.428], [8.215, 11.763, 9.456], [0.097, 6.019, 9.482], [3.95, 11.633, 9.479], [2.221, 7.533, 9.66], [2.215, 3.281, 11.257], [6.307, 2.655, 11.188], [3.189, 9.54, 11.304], [8.208, 4.383, 11.56], [4.514, 4.449, 11.58], [5.961, 8.784, 11.612], [7.654, 10.744, 11.828], [6.53, 6.164, 12.67], [6.373, 0.518, 12.69], [2.235, 1.992, 13.504], [2.252, 6.254, 13.583], [2.334, 9.982, 13.709], [0.331, 8.143, 14.501], [4.205, 8.111, 14.491], [0.333, 0.062, 14.278], [0.448, 4.303, 14.482], [4.071, 4.288, 14.47], [4.156, 0.129, 14.423], [6.44, 2.267, 14.853], [6.443, 6.07, 15.315], [6.415, 10.005, 15.315], [2.254, 2.24, 15.714], [2.252, 6.244, 15.806], [2.253, 8.523, 16.586], [6.441, 8.08, 16.563], [6.419, 0.237, 16.631], [2.225, -0.032, 16.594], [6.422, 4.175, 16.673], [2.247, 4.221, 17.089], [4.382, 2.197, 17.697], [0.111, 2.188, 17.685], [4.45, 6.194, 17.75], [0.056, 6.199, 17.754], [4.428, 10.112, 17.806], [0.064, 10.094, 17.807], [6.42, 8.165, 18.886], [2.244, 8.044, 18.878], [6.421, 0.568, 18.997], [2.244, 0.419, 18.896], [6.43, 3.928, 19.015], [2.244, 2.75, 19.627], [6.419, 10.219, 20.008], [2.248, 10.134, 19.962], [6.423, 6.106, 19.985], [2.248, 5.805, 19.74], [4.337, 8.14, 20.978], [0.155, 8.138, 20.978], [4.286, 0.233, 21.058], [0.206, 0.229, 21.059], [4.317, 4.247, 21.053], [0.178, 4.252, 21.056], [6.421, 2.216, 21.735], [2.245, 2.212, 22.005], [6.422, 6.563, 22.308], [2.247, 6.391, 22.131], [6.418, 9.797, 22.352], [2.246, 9.812, 22.297], [6.42, 4.229, 23.076], [2.247, 4.229, 23.198], [6.418, 0.284, 23.151], [2.244, 0.226, 23.265], [4.397, 2.223, 24.291], [0.094, 2.225, 24.288], [4.328, 6.081, 24.237], [0.166, 6.081, 24.237], [4.319, 10.24, 24.354], [0.173, 10.24, 24.355], [6.421, 8.225, 24.86], [2.246, 8.202, 24.981]]}}], "notes_on_the_results": {"notes": ["in cell 1 the two interfaces together are rich in the semiconductor's anions, as the search could choose among a face's endings and add atoms; a real contact with fewer to draw on could have another barrier", "the search could add or remove atoms at the chemical potentials given, as if from a reservoir, and the interface energy includes what that gained; had the two crystals been their only source, with pure elements left over, the same cells would give 0.65 J/m², or less if those elements reacted in turn"]}, "run_times": ["structure search with the learned potential PET-MAD (174 atoms): 1,314 s on 16 vCPUs (AMD EPYC).", "r²SCAN relaxation in our DFT code (174 atoms): 467 s on 16 vCPUs (AMD EPYC).", "r²SCAN single point in our DFT code (174 atoms): 699 s on 16 vCPUs (AMD EPYC)."]}